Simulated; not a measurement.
{"formula": "Cu2MgSiS4", "space_group": "I-42m", "property": "point defect", "of": {"defect": "F on S's site"}, "method": {"name": "r²SCAN supercell at one k-point, searched from several starting structures in PBEsol, corrected for its size, and set against HSE06's band edges", "program": "VASP 6.6.1, with our DFT code for the band edges and the permittivity, and pydefect 0.10.1 for the correction"}, "notes": ["Charges from +1 to −1 were calculated, in a supercell of 48 atoms whose images lie 9.9 Å apart. There, at one mean-value k-point, away from Γ, VASP relaxed eleven defect structures with PBEsol, and then, with r²SCAN, the best at each charge that the defect held. A relaxation stops, often at its first step in the second functional, once it is predicted to gain under 4 meV more in the first or 8 meV in the second, and that gain is counted. One that runs out of steps may have up to 50 meV left. The size correction (after Kumagai and Oba) uses a static permittivity of 8.2.", "F₂ is taken as no richer than at 1000 K and 1 bar, and all else is at 0 K.", "The remaining notes are on the crystal's structure and ground state.", "r²SCAN puts Cu's and Ag's filled d levels too high, so such a compound's gap is typically 0.6 to 1.1 eV too narrow, and can close."], "caution": "Some of these results are doubtful; see the notes after them.", "structure": {"cell": {"a": 5.391, "c": 10.228}, "sites": [["Cu", "4d", 0, 0.5, 0.25], ["Mg", "2a", 0, 0, 0], ["Si", "2b", 0, 0, 0.5], ["S", "8i", 0.2249, 0.2249, 0.3742]], "relaxed_in": "r²SCAN", "starting_structure": "a calculated one from the Open Quantum Materials Database"}, "values": {"host_band_gap_eV": 2.98, "stable_charges": [1, -1], "transition_levels": [{"charges": "+1/-1", "above_valence_band_eV": 1.7, "below_conduction_band_eV": 1.27}], "formation_energy_with_fermi_level_at_valence_band_top_eV": {"+1": 0.8, "-1": 4.2}, "formation_energy_with_fermi_level_in_mid_gap_eV": 2.29, "growth_for_these_energies": {"favours_the_defect": "most", "chemical_potentials_from_elements_at_0_K_eV": {"F": -4.5, "S": -0.87}, "in_equilibrium_with": ["elemental Cu", "solid Cu₃SiS₄ from Alexandria", "solid Mg₂SiS₄ from the Materials Project", "solid MgF₂ from the Materials Project", "solid Cu₅Si₂S₇ (structure by analogy)"]}}, "ground_state": {"method": "r²SCAN", "program": "our DFT code", "energy_above_hull_meV_per_atom": 3, "magnetic_order": "none"}, "notes_on_the_results": {"notes": ["Aligned by the mean electrostatic potential, HSE06's valence-band top lies 0.78 eV below r²SCAN's, and its conduction-band bottom 0.06 eV above r²SCAN's, whose gap is 2.13 eV with the supercell's settings. Unless it is said below, a deep level stays put while those edges move, so its depth changes by that edge's shift.", "The level (+1/−1) takes more than one electron at once (negative U), and there the charge 0 lies 0.42 eV higher with its electron self-trapped (and its self-interaction taken out).", "At a charge of +1, it has 1 Si at 1.71 Å and 1 Mg at 2.10 Å, where S had 1 Si at 2.14 Å, 2 Cu at 2.30 Å and 1 Mg at 2.46 Å (of which 2 Cu are now 3.46 Å away), and lies 0.8 Å off the site. At a charge of −1, it has 1 Mg at 1.83 Å and 1 Cu at 2.18 Å, where S had 1 Si at 2.14 Å, 2 Cu at 2.30 Å and 1 Mg at 2.46 Å (of which 1 Cu is now 2.52 Å away and 1 Si is now 3.04 Å away), and lies 1.1 Å off the site, and one Cu atom has moved 1.0 Å off its site.", "These energies put the crystal 3 meV per atom above its competing phases of other formulas, which is within the functional's error, so it is taken as level with them, which narrows the chemical potentials' range or fixes them.", "The following capture's numbers are only for information, and aren't settled, since one of its two states is never stable. At a charge of 0 the defect can capture a hole from the valence-band top, which frees 2.12 eV. The atoms then move, by 5.0 amu^½ Å in mass-weighted distance, and give 1.20 eV to phonons, so the emission peaks at 0.93 eV. Of that relaxation, 0.07 eV is the correction for the cell's size, mostly for the ions' polarisation beyond it. The motion and its forces are only those within the cell. By the forces that set off that motion, the phonons' mean energy is 30 meV, and so the Huang–Rhys factor is 40. That makes the band 0.44 eV wide at half its height in the cold, and 0.62 eV at 300 K. The two states' parabolas cross 0.18 eV up, which is the classical barrier to capture without light. Any error in HSE06's gap passes into these energies. This capture is at the level (+1/0), 2.12 eV above the valence-band top and 0.85 eV below the conduction-band bottom. That isn't among the levels above, since the state at a charge of 0 misses being stable by 0.42 eV where it comes nearest. In that state the electron traps itself. 29% of its orbital is on one Si, with 15% on one S and 10% on one F nearby. The Si's bond to F, of 1.71 Å, lengthens by 0.24 Å, and its 3 bonds to S, of 2.11 Å, lengthen by between 0.09 and 0.12 Å. The Si moves 0.27 Å relative to those neighbours.", "With the Fermi level at the valence-band top, the formation energy is 2.92 eV at a charge of 0. By these runs that charge is never stable.", "Only the nearest neighbours are listed, so longer bonds may be left out. HSE06 often makes so wide a gap too narrow, by a few tenths of an eV or, in the widest, by over 2 eV, so levels may lie further from one edge or both than is given, and one just inside the true gap may be missed. The edges' error also passes into the formation energies of charged states, and of those with a shallow or localised carrier."], "on_the_method": {"known_error": "Twenty donors' levels were 0.15 eV from measured ones on average, but the seven deeper than 0.1 eV were 0.4 off and the worst 1.4; formation energies were 0.5 eV off for Schottky and Frenkel pairs, nearly all in halides, and a like calculation of neutral oxygen vacancies was 0.8 eV off."}}, "run_times": {"this_property": ["Our DFT code, r²SCAN single point (8 atoms, 75 k-points): 7 s on 4 vCPUs (Intel Xeon).", "Our DFT code, HSE06 single point with band energies (8 atoms, 75 k-points, bands at 4 k-points): 22 s on 16 vCPUs (Intel Xeon).", "Our DFT code, r²SCAN single point with band energies (8 atoms, 147 k-points, bands at 4 k-points): 7 s on 4 vCPUs (Intel Xeon).", "Our DFT code, r²SCAN DFPT Γ-point phonons, permittivity and Born charges with their ground state (8 atoms, 5×5×5 k-mesh, further k-points of its own for the field's response): 21 s on 16 vCPUs (AMD EPYC).", "pydefect, finite-size charge corrections, 13 runs: 2 to 4 s each on 4 vCPUs, summing to 30 s.", "Its runs, timed or not, include those on the perfect crystal, and any on an element, but not those behind its hull of competing phases."]}}